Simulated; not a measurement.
{"formula": "Mg2PtSn2", "space_group": "C2/m", "property": "optical response and colour of a metal", "method": {"name": "r²SCAN", "program": "dft", "known_error": "In our tests on 21 metals, its reflectance near 633 nm missed the measured one by 4 percentage points in the median, but by 19 to 28 in copper, TiN and AuAl₂, and in an earlier test by 38 in VN."}, "notes": ["The spectrum is that of independent particles, without local fields or spin–orbit coupling. The free electrons' damping isn't calculated, but taken as 0.1 eV. The transitions between bands are smeared by 0.1 eV, and their lifetimes, which would smooth peaks and dips, are left out.", "A reflectance is a flat surface's at normal incidence, and the colour is that of its mirror reflection in daylight. They and ε are means over polarisations. The film is free-standing and has that mean ε, and the sunlight is AM1.5G. The sphere is far smaller than the wavelength, and a value for a range is a mean over photon energy. The dip is the lowest clear local minimum from 390 to 750 nm, and its place is only rough.", "The lowest plasmon is taken as the first energy at which ε₁ rises through zero with an ε₂ under 2, or under 5 if that zero is sharp. The strongest peak of energy loss can lie far higher. Over 8 eV ε₁ often grazes zero, so the plasmon can be many eV wide, and another zero could have counted. Its energy hasn't been tested against measurement.", "The remaining notes are on the crystal's structure and ground state.", "r²SCAN puts grey tin, the reference for Sn, about 0.1 eV per atom too far below white tin, the metal (against the real difference in Mehl et al., arXiv:2010.07168). So a metal's formation energy can be about 0.1 eV too high for each Sn atom, as our fit to measured intermetallics also finds, with a wide scatter. That changes its energy above the hull only where elemental Sn is a competing phase."], "caution": "The crystal's structure or ground state is in some doubt; see the notes after the results.", "values": {"unscreened_plasma_energy_of_free_electrons_eV": 4.52, "least_unscreened_plasma_energy_over_polarisations_eV": 3.51, "polarisation_of_plasmon_and_onset": "in the direction in which the crystal conducts best", "lowest_plasmon_eV": 14.07, "interband_onset_eV": null, "reflectance_percent": {"450 nm": 54, "550 nm": 52, "633 nm": 52, "650 nm": 53}, "permittivity_at_633_nm": {"ε1": 3.3, "ε2": 19}, "dip_in_reflectance": {"wavelength_nm": 540, "reflectance_percent": 52}, "interband_ε2": {"0.5 eV": 66, "0.75 eV": 33, "1 eV": 19, "1.25 eV": 16, "1.5 eV": 16, "2 eV": 18, "3 eV": 16, "5 eV": 6.1}, "colour_CIELAB": {"L*": 77, "a*": 1, "b*": -2, "C*": 2}, "sunlight_absorbed_by_an_opaque_piece_percent": 41, "daylight_through_a_10_nm_film_percent": 23, "width_of_hyperbolic_range_eV": 0.0, "absorption_of_a_small_sphere_in_water_um2_per_um3": {"400 to 700 nm": 14, "700 to 1350 nm": 6.7}, "mean_interband_ε2_from_800_to_2500_nm": 26}, "structure": {"cell": {"a": 9.764, "b": 4.186, "c": 11.518, "beta": 110.74}, "sites": [["Mg", "4i", -0.0259, 0, 0.302], ["Mg", "4i", 0.1892, 0, 0.1543], ["Pt", "4i", 0.3053, 0, 0.6837], ["Sn", "4i", 0.3405, 0, 0.4541], ["Sn", "4i", 0.4544, 0, 0.104]], "relaxed_in": "r²SCAN", "starting_structure": "a guess, made by putting other elements into a known structure and scaling its cell"}, "ground_state": {"method": "r²SCAN", "program": "dft", "energy_above_hull_meV_per_atom": 80, "magnetic_order": "none"}, "notes_on_the_results": {"notes": ["The free electrons' plasma energy is 4.52 eV (5.3 along b, 4.6 nearly perpendicular to the ab plane and 3.5 at 4° from a). The plasmon is given for light polarised in the direction in which the crystal conducts best. That polarisation's ε₁ first rises through zero at 2.30 eV, but with an ε₂ of 13 that is too damped to count as a plasmon. The lowest zero that is sharp, or has little loss, is the plasmon at 14.07 eV.", "Up to 8 eV, the mean ε₂ of the transitions between bands has a local peak of 20 at 2.4 eV. For light polarised in the direction in which the crystal conducts best, the ε₂ of the transitions between bands is already over 1 at 0.3 eV, the lowest energy that is looked at, so no onset is given. A clear window, in which it stays under 1 just above the plasmon, is looked for only where the plasmon lies under 5 eV.", "At 633 nm, by axis, ε is −3.3 + 19i at 14° from c, −1.5 + 13i along b and 15 + 24i at 34° from a. Depending on the polarisation, the reflectance runs from 49 to 56%, a contrast of 7 points.", "The absorption of a small sphere of it in water has no strong, clear peak between 0.5 and 5 eV, but rises to 86 μm² per μm³ by 5 eV. The sphere's plasmon needs ε₁ near −3.5 and a small ε₂.", "From 1.06 eV to 2.81 eV, ε₁ is negative for one polarisation and positive for another. But to count as hyperbolic it has to be larger in size than ε₂ in both, and no such range is 0.05 eV wide. Within that stretch it comes nearest at 1.38 eV, where ε is −8.1 + 15i along b and 7.8 + 14i perpendicular to the bc plane.", "The remaining notes are on the crystal's structure and ground state.", "The crystal's relaxation moved far from the starting structure."]}, "run_times": {"this_property": ["r²SCAN single point with independent-particle optics (10 atoms, 288 k-points, 144-point k-mesh for the optics, 141 bands, k·p interpolation between the k-points): 48 s on 16 vCPUs (AMD EPYC)."]}}